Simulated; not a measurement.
{"formula": "Ca2CuFeO3Se", "space_group": "P4/nmm", "property": "orbital make-up of the electronic states", "method": {"name": "r²SCAN, with Löwdin's projections of the states", "program": "our DFT code", "known_error": "In our tests on 61 crystals, our DFT code and VASP agreed within 0.05 eV on a centre and 1 point on a share nine times in ten, but another choice of orbitals often changes a share by 10 to 60% of itself, and typically moves a centre by 0.1 eV, or by 0.3 for an early metal's d and 0.7 for a metal's p."}, "notes": ["Our DFT code projects the states on free atoms' orbitals, made orthogonal by Löwdin's method, and our own script averages over energy, so counts and shares are approximate.", "A shell's centre is the mean energy of the middle 80% of its filled states, over all its element's atoms, and its marks are the means around their 10% and 90% points. Its count includes its share of the bonds, so a formally empty shell has one too.", "What a shell has below the lowest energy that is counted, as in the 2s bands of N, O and F, is left out, so its count can be short.", "Energies are from the valence-band top, and states are counted down to −12 eV. A shell may have gaps between its marks, so its centre is a mean and needn't be a level. Weight in a distant band can pull a mark far out, and the centre too.", "The shares of the highest filled and the lowest empty state are means over any states that are degenerate with them. Those within 0.3 eV can differ, since a flatter band nearby can outweigh that state.", "The rest of the states lies in shells that aren't named, such as most elements' outer s, or in no orbital, as between the atoms. Most metals' empty p shells aren't projected on, so their neighbours' counts and shares take in part of that weight.", "The empty d shell of Ca is projected on for the shares, and not for the counts.", "The d shell of Ca is wide enough to take in part of the neighbours' states, so its weight in the filled states can be too high.", "These states are calculated without spin–orbit coupling, which would split Se 4p.", "The remaining notes are on the crystal's structure and ground state.", "r²SCAN can choose the wrong magnetic order, or give one to a crystal that really has none."], "caution": "The crystal's structure or ground state is in some doubt; see the notes after the results.", "structure": {"origin_choice": 2, "cell": {"a": 3.835, "c": 15.341}, "sites": [["Ca", "2c", 0.25, 0.25, 0.199], ["Ca", "2c", 0.25, 0.25, 0.4158], ["Cu", "2a", 0.75, 0.25, 0], ["Fe", "2c", 0.25, 0.25, 0.6836], ["O", "2c", 0.25, 0.25, 0.5608], ["O", "4f", 0.75, 0.25, 0.2947], ["Se", "2c", 0.25, 0.25, 0.896]], "relaxed_in": "r²SCAN", "starting_structure": "a calculated one from the Open Quantum Materials Database"}, "values": {"filled_shells": {"Cu 3d": {"electrons_per_atom": 9.8, "centre_eV": -2.14, "lower_mark_eV": -3.8, "upper_mark_eV": -0.9}, "Fe 3d": {"electrons_per_atom": 5.9, "centre_eV": -5.16, "lower_mark_eV": -7.0, "upper_mark_eV": -1.9}, "O 2p": {"electrons_per_atom": 5.3, "centre_eV": -4.32, "lower_mark_eV": -6.7, "upper_mark_eV": -2.5}, "Se 4p": {"electrons_per_atom": 5.1, "centre_eV": -3.68, "lower_mark_eV": -5.8, "upper_mark_eV": -0.7}}, "shares_within_0.3_eV_of_the_valence_band_top_percent": {"Se 4p": 51, "Cu 3d": 41, "Ca 3d": 4, "O 2p": 1, "the rest": 3}, "shares_within_0.3_eV_of_the_conduction_band_bottom_percent": {"Fe 3d": 82, "O 2p": 13, "Ca 3d": 3, "the rest": 2}, "shares_of_the_highest_filled_state_percent": {"Se 4p": 56, "Cu 3d": 39, "Ca 3d": 3, "O 2p": 1, "the rest": 1}, "shares_of_the_lowest_empty_state_percent": {"Fe 3d": 81, "O 2p": 13, "Ca 3d": 5, "the rest": 1}}, "ground_state": {"method": "r²SCAN", "program": "our DFT code", "energy_above_hull_meV_per_atom": 11, "magnetic_order": "antiferromagnetic"}, "notes_on_the_results": {"notes": ["The remaining notes are on the crystal's structure and ground state.", "Without a U, the gap in r²SCAN of a compound with moments on an open d shell can be several times too narrow."]}, "run_times": {"this_property": ["Our DFT code, r²SCAN single point with density of states, 2 runs (32 atoms, 108 k-points, 400-point k-mesh for the density of states, spin-polarised): 2.1 to 2.4 min each on 16 vCPUs.", "Of these, the runs added for the analysis of the shells used 38 vCPU-minutes.", "Of these, the runs added for the analysis of the band edges used 34 vCPU-minutes."]}}